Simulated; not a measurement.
{"series": "Loss of iBu from MCp2(iBu) as a radical, in the gas", "what_changes": "the central atom, M", "about": "These values are gathered from the members' own records, and the series may have further members that aren't given here. A pair of members is compared in the methods that have both. The methods disagree on it if two put it in opposite orders, each by more than any stated margin, and it's otherwise too close to tell if one is within that margin. Signs are counted likewise. A percentage is null where the mean size is within the margin. Agreement between methods doesn't show that they're right.", "quantities": [{"quantity": "the reaction's enthalpy at 298 K, in kJ/mol", "methods_and_checks": ["Single points, in Gaussian bases, on PBE0-D3(BJ) structures, with shared vibrational and spin–orbit terms. CCSD(T) is in a triple-zeta basis, with MP2's correction to quadruple zeta. A member may never have been made. The check that follows covers only the members that are marked as within it. On 30 measured transition metals' bond enthalpies (nearly all to F, Cl or methyl, and none of them to Zr or Hf), ωB97M-V is off by a mean of 18 kJ/mol (4.8%), and passes the marks that were set beforehand."], "members": [{"member": "ScCp2(iBu)", "ωB97M-V": 250.9, "PBE0-D3(BJ)": 239.3, "r²SCAN-D4": 237.6, "ωB97M(2)": 265.5, "CCSD(T)": 268.3}, {"member": "YCp2(iBu)", "note": "The DFT code warned of YCp2 in CCSD(T) (large singles), so that method's value is less sure.", "ωB97M-V": 296.2, "PBE0-D3(BJ)": 275.4, "r²SCAN-D4": 267.8, "ωB97M(2)": 286.0, "CCSD(T)": 292.0}, {"member": "LaCp2(iBu)", "note": "CCSD(T) is unsure for LaCp2, whose T1 diagnostic is 0.070.", "ωB97M-V": 273.3, "PBE0-D3(BJ)": 250.1, "r²SCAN-D4": 239.2, "ωB97M(2)": 265.0, "CCSD(T)": 271.8}], "agreement": {"margin": 4.0, "all methods": {"on_each_member's_sign": {"agree": 3, "disagree": 0}, "on_each_pair's_order": {"agree": 2, "disagree": 0, "too_close_to_tell": 1}}, "PBE0-D3(BJ) against ωB97M-V": {"on_each_member's_sign": {"agree": 3, "disagree": 0}, "on_each_pair's_order": {"agree": 3, "disagree": 0}, "mean_difference": -18.5, "mean_absolute_difference_as_percent_of_the_mean_size": 6.8, "mean_absolute_difference_in_changes_between_members_as_percent_of_their_mean_size": 25.6}, "r²SCAN-D4 against ωB97M-V": {"on_each_member's_sign": {"agree": 3, "disagree": 0}, "on_each_pair's_order": {"agree": 2, "disagree": 0, "too_close_to_tell": 1}, "mean_difference": -25.3, "mean_absolute_difference_as_percent_of_the_mean_size": 9.2, "mean_absolute_difference_in_changes_between_members_as_percent_of_their_mean_size": 45.9}, "ωB97M(2) against ωB97M-V": {"on_each_member's_sign": {"agree": 3, "disagree": 0}, "on_each_pair's_order": {"agree": 2, "disagree": 0, "too_close_to_tell": 1}, "mean_difference": -1.3, "mean_absolute_difference_as_percent_of_the_mean_size": 4.0, "mean_absolute_difference_in_changes_between_members_as_percent_of_their_mean_size": 54.7}, "CCSD(T) against ωB97M-V": {"on_each_member's_sign": {"agree": 3, "disagree": 0}, "on_each_pair's_order": {"agree": 2, "disagree": 0, "too_close_to_tell": 1}, "mean_difference": 3.9, "mean_absolute_difference_as_percent_of_the_mean_size": 2.8, "mean_absolute_difference_in_changes_between_members_as_percent_of_their_mean_size": 47.7}}}, {"quantity": "the length of the bond that breaks, in Å", "methods_and_checks": ["Relaxed in PBE0-D3(BJ), in the DFT code. On 33 measured gas-phase bond lengths, PBE0-D3(BJ) is off by a mean of 0.009 Å (0.5%), and passes the marks that were set beforehand."], "members": [{"member": "ScCp2(iBu)", "PBE0-D3(BJ)": 2.222}, {"member": "YCp2(iBu)", "PBE0-D3(BJ)": 2.367}, {"member": "LaCp2(iBu)", "PBE0-D3(BJ)": 2.485}]}]}